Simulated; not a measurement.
{"fragment": "CH2CH(CH2)N", "formula": "C3H5N", "face": "NiAl(100)", "about": "Part of a network of reactions for the thermal atomic layer deposition of NiAl on itself. The slab was cut from the crystal at rev-vdW-DF2's lattice (a = 2.881 Å), and is 8.6 Å thick, with its lowest 57% of atoms held and Al outermost. In rev-vdW-DF2 its surface energy is 26% above that of the lowest face that was tried, (110), at chemical potentials midway between those of the film's equilibria with its two neighbouring solids. In rev-vdW-DF2's tests of this slab with Cl, CO and an adatom, a finer k-mesh than the energies' moved an energy of adsorption by up to 0.02 eV (1.4%), a wider cell (where the site was the same) by 0.007 eV (0.4%), and more held layers by 0.03 eV (1.9%), where the percentages are of those energies' mean size.", "method": "Plane-wave PAW DFT. rev-vdW-DF2 made the structures and vibrations, from starts that learned potentials proposed, and r²SCAN+rVV10, optB88-vdW and RPBE are single points on those structures. optB88-vdW is close kin to rev-vdW-DF2, so their agreement shows little, and RPBE has no dispersion, so it binds large fragments too weakly. A star marks what is adsorbed. Each fragment is alone in its cell on a clean face, where a film that grows is crowded and rough. Energies are electronic, with no zero-point energy unless they say so. The slab is Al48Ni36, with its lowest 48 atoms held, in a cell of 1.00 nm² by 25 Å, with a dipole correction. Its k-mesh is 2×2 shifted for structures and 3×3 shifted for energies, which are extrapolated from a Gaussian smearing of 0.2 eV. Each energy had a search for lower electronic states. rev-vdW-DF2's also tested for a magnet, and the other methods have spin only where it found one. Free molecules and solids were relaxed in rev-vdW-DF2 too, in cells and meshes of their own, and each method has one cutoff for them and the slab. Atoms count as bonded within 1.22 times the sum of their covalent radii plus 0.1 Å, and hollows of different stacking aren't told apart. Wavenumbers are with the slab held still, so by the reduced mass the stretch of a bond to one of its atoms is too low, by up to about half where that atom is much the lighter.", "search": "The learned potential PET-MAD relaxed 112 starts, which were made by docking it at random sites. It then tried 64 changes to the lowest. Another learned potential relaxed 144 more starts. DFT relaxed 2 of the proposed structures.", "known_errors": ["Against 9 binding energies of H, O and small molecules on Ru, Rh and Ir, derived from measurements, the mean absolute error was 0.33 eV (29% of the mean size) in rev-vdW-DF2, 0.49 (43%) in r²SCAN+rVV10, 0.33 (29%) in optB88-vdW and 0.29 (25%) in RPBE. In rev-vdW-DF2, all of them were too strong. RPBE's error is mostly that of NH₃ and two alkanes, which it binds too weakly or not at all. In rev-vdW-DF2, 7 differences between them of over 0.2 eV (0.61 on average) were 25% off, and 100% had the right sign. So rev-vdW-DF2 missed our pass mark (0.2 eV and 25%, with differences under 50% off and 85% right in sign). Trends between faces are barely tested. No measured case had a halogen, a precursor or a large ligand, or was on Mo or a compound.", "A random 75 early fragments were searched again, about three times as hard and from another seed. In rev-vdW-DF2 that found a state over 0.1 eV lower (3% of a mean formation energy) in 6 of them, by at most 0.8 eV. The larger ones among them had had about 50 to 65 starts on PET-MAD, where later ones have 112."], "first_starts_that_became_something_else_on_PET-MAD": {"cyclo[CH(CH2)CH2N]*": 31, "CH2CHNCH2*": 2, "CH2C(CH2)N* + H*": 2, "cyclo[CH2CH2CHN]*": 1, "others": 2}, "formation_energy_eV": {"reaction": "3 CH4(g) + NH3(g) → CH2CH(CH2)N* + 5 H2(g)", "rev-vdW-DF2": 0.93, "r²SCAN+rVV10": 1.25, "optB88-vdW": 0.73, "RPBE": 2.35, "range": "1.62 eV, 123% of their mean size (0.52 eV without RPBE)", "signs": "agree"}, "in_rev-vdW-DF2": {"bonded": "C to 1 Al (×2); N to 2 Al", "bonds_to_the_slab_Å": {"C1–Al(s)": [2.01], "C6–Al(s)": [2.01], "N9–Al(s)": [1.86, 1.86]}, "own_bonds_Å": {"C1–H2": 1.11, "C1–H3": 1.1, "C1–C4": 1.53, "C4–H5": 1.11, "C4–C6": 1.53, "C6–H7": 1.1, "C6–H8": 1.11, "C4–N9": 1.48}, "bader_charge_e": -2.76, "bader_charges_e": {"C1": -0.65, "H2": -0.03, "H3": -0.01, "C4": 0.35, "H5": 0.0, "C6": -0.65, "H7": -0.01, "H8": -0.03, "N9": -1.75}, "work_function_eV": {"clean": 4.22, "with_it": 4.23}, "largest_move_of_a_slab_atom_Å": 0.16, "structure_Å": "C1 0.00 0.00 2.07; H2 0.98 0.42 2.35; H3 -0.74 0.44 2.75; C4 0.02 -1.53 2.19; H5 0.44 -1.81 3.18; C6 -1.40 -2.10 2.07; H7 -2.09 -1.58 2.75; H8 -1.41 -3.17 2.35; N9 0.92 -2.13 1.18; Al(s) -0.32 0.48 0.14; Al(s) -1.96 -1.98 0.14; Al(s) 2.10 -1.25 0.04; Al(s) 0.56 -3.56 0.04"}, "run_times": ["a search for a fragment's poses with the learned potential PET-MAD (93 atoms): 581 s on 16 vCPUs (AMD EPYC).", "relaxations with a learned potential, and not DFT (93 atoms): 24 s on one shared H100.", "rev-vdW-DF2 relaxation of a slab, 3 runs (84 to 93 atoms): 48 to 79 s each on 16 vCPUs (AMD EPYC, Intel Xeon).", "rev-vdW-DF2 single point on a slab, with a search for lower electronic states, 3 runs (84 to 93 atoms): 25 to 522 s each on 16 vCPUs (AMD EPYC, Intel Xeon).", "r²SCAN+rVV10 single point on a slab, with a search for lower electronic states, 2 runs (84 to 93 atoms): 211 to 214 s each on 16 vCPUs (Intel Xeon).", "optB88-vdW single point on a slab, with a search for lower electronic states, 2 runs (84 to 93 atoms): 37 to 43 s each on 16 vCPUs (AMD EPYC).", "RPBE single point on a slab, with a search for lower electronic states, 2 runs (84 to 93 atoms): 58 to 66 s each on 16 vCPUs (Intel Xeon).", "rev-vdW-DF2 force constants of an adsorbate by finite differences in the DFT code, 2 runs (93 atoms): 375 to 1,183 s each on 16 vCPUs (AMD EPYC, Intel Xeon)."]}